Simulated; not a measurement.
{"formula": "PbVO3", "space_group": "Pm-3m", "property": "magnetocrystalline anisotropy and orbital moments", "method": {"name": "r²SCAN with spin–orbit coupling, by second variation with a local stand-in for r²SCAN's exchange–correlation kernel in the spins' response", "program": "dft", "known_error": "On 20 ferromagnetic metals in our tests, given their measured structures and orders, it had the measured easy direction for 15 and the anisotropy constant within a factor of two for 10, but another order can reverse its sign."}, "notes": ["The finest k-mesh has 686 points, with 45 empty bands and a smearing of 0.1 eV.", "By its cubic symmetry the crystal has no anisotropy of second order.", "The remaining notes are on the crystal's structure and ground state.", "A real form can lie above another if it is made at high pressure or temperature. DFT can also misrank two forms, as r²SCAN puts rutile above anatase, and hcp Co above bcc.", "r²SCAN+U can choose the wrong magnetic order, or give one to a crystal that really has none.", "A U can give moments to a compound with one d electron that really has none, as it does the metal SrVO₃, and VO₂, whose ions really pair."], "caution": "The crystal's structure or ground state is in some doubt; see the notes after the results.", "structure": {"cell": {"a": 3.877}, "sites": [["Pb", "1a", 0, 0, 0], ["V", "1b", 0.5, 0.5, 0.5], ["O", "3c", 0, 0.5, 0.5]], "relaxed_in": "r²SCAN+U (U = 1 eV on V)", "starting_structure": "a calculated one from the Materials Project"}, "values": {"anisotropy_constant_MJ_per_m3": null}, "ground_state": {"method": "r²SCAN+U", "program": "dft", "energy_above_hull_meV_per_atom": 90, "magnetic_order": "ferromagnetic"}, "notes_on_the_results": {"notes": ["None of the figures below is given as a value, since it is an oxide or a halide that comes out as a metal, which is often false and then spoils the anisotropy.", "Spin–orbit coupling is added to the collinear state by second variation. In r²SCAN the spin moments within atomic spheres are V 0.87, O −0.04 μB. This calculation leaves out the U, so its moments and gap differ from the ground state's. The net spin moment gives μ₀M = 0.20 T.", "Orbital moments within atomic spheres, in second variation, with the spins along a, and positive where parallel to the atom's spin: V −0.015 μB.", "The remaining notes are on the crystal's structure and ground state.", "Another structure of this formula, a measured one (COD 4000425) in space group P4mm, lies 75 meV per atom below the crystal.", "The V ions lie on a symmetry axis and, by a rough count from the net moment, may have their d level partly filled, and no run started from a Jahn–Teller distortion that alternates from ion to ion. So r²SCAN+U could have missed a gap that needs such a distortion, or an order of the orbitals or charges.", "The crystal comes out as a metal with its U, which suits insulators: a U favours moments, and an order of charges or orbitals that would open a gap can be missed."]}, "run_times": {"this_property": ["r²SCAN single point with force-theorem magnetic anisotropy (5 atoms, 686 k-points, spin-polarised): 9 s on 4 vCPUs (AMD EPYC)."]}}